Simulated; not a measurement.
{"property": "hyperfine couplings of a paramagnetic defect, as ESR and ENDOR would see them", "host": "zinc-blende InP", "formula": "InP", "defect": "Ni on a site of In", "symbol": "Ni_In", "charge": 0, "spin_S": "3/2", "method": "HSE06 in the plane-wave PAW program VASP 6.6.1 (a patched build), in a supercell at a fixed spin. The starting structure and the spin came from an earlier search over sites, shapes and spins, in r²SCAN and HSE06 in our DFT code.", "no_result": "Its calculation didn't finish. So it has no couplings here, which says nothing of the real defect's.", "run_times": ["an HSE06 relaxation and hyperfine couplings in VASP, with no result as it ran out of memory: 459 s on 32 vCPUs (AMD EPYC).", "an HSE06 relaxation and hyperfine couplings in VASP, with no result as it passed its time limit: 60,004 s on 60 vCPUs (Intel Xeon)."]}